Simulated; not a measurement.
{"formula": "Tl2Mn3Te6", "space_group": "C2/m", "property": "magnetic ground state among collinear orders", "method": {"name": "r²SCAN+rVV10", "program": "dft", "known_error": "On metals of V to Ni other than oxides and halides in our tests, it told rightly whether a magnet has a net moment or is an antiferromagnet in 82 of 96, made strong magnets' net moments 14% too large on average, and gave moments to 13 of 22 that have no magnetic order. Its competing phases and elements may have used any of our builds. Put on one zero, their energies agreed within 0.13 meV per atom in nine of ten, but about one magnetic run in fifty ended in another state."}, "notes": ["The moments are spins alone, and a site's is that within a sphere whose radius is about 0.4 of its atom's shortest bond.", "A label such as Mn1 counts that element's sites, in the structure's order.", "The values with spin–orbit coupling rest on a further run, with no atom moved and the spins started along c. All the others leave it out.", "The polarisation is averaged over about 0.1 eV.", "Moments that are too large can reverse the polarisation's sign, as they do in iron.", "In our tests, without rVV10, r²SCAN made most magnetic metals' net moments too large, a few by over half. A weak moment can be several times too large, and even a large one may not be real."], "caution": "Some of these results are doubtful; see the notes after them.", "values": {"magnetic_order": "ferromagnetic", "kind_of_order_is_decided_in_this_method": true, "net_moment_μB_per_formula_unit": 11.21, "magnetisation_T": 0.4, "site_moments_μB": {"Mn1": 4.0, "Mn2": 4.01, "Te1": -0.17, "Te2": -0.15}, "spin_polarisation_at_fermi_level_percent": 83, "with_spin_orbit": {"sizes_of_spin_moments_μB": {"Mn": 4.02, "Te": 0.15}, "net_spin_moment_μB_per_formula_unit": 11.42}, "without_it_on_the_same_k_points": {"sizes_of_spin_moments_μB": {"Mn": 4.01, "Te": 0.15}, "net_spin_moment_μB_per_formula_unit": 11.29}, "list_of_orders": [{"order": "parallel spins", "energy_meV_per_magnetic_atom": 0}, {"order": "spins opposed in none of the Mn1–Mn2 pairs at 3.95 Å, none of the Mn2–Mn2 pairs at 3.95 Å and half at 7.97 Å", "energy_meV_per_magnetic_atom": 44}, {"order": "spins opposed in all of the Mn1–Mn2 pairs at 3.95 Å, all of the Mn2–Mn2 pairs at 3.95 Å and none at 7.97 Å", "energy_meV_per_magnetic_atom": 77}]}, "structure": {"cell": {"a": 6.974, "b": 12.081, "c": 8.039, "beta": 107.33}, "sites": [["Tl", "4g", 0, 0.1636, 0], ["Mn", "2c", 0, 0, 0.5], ["Mn", "4h", 0, 0.3271, 0.5], ["Te", "4i", 0.2714, 0, 0.3086], ["Te", "8j", 0.2377, 0.1647, 0.7029]], "relaxed_in": "r²SCAN+rVV10", "starting_structure": "a calculated one from the Alexandria database"}, "ground_state": {"method": "r²SCAN+rVV10", "program": "dft", "energy_above_hull_meV_per_atom": 26}, "notes_on_the_results": {"notes": ["By their coarse meshes of k-points, the list's energies can be several meV off.", "This is the lowest state found from 13 collinear starts. The list's distances and energies, per Mn, are from rougher runs with fewer k-points, on the structure relaxed from parallel spins. With the full k-points, and relaxed only where that promised a gain, the best other state of short period (spins opposed in none of the Mn1–Mn2 pairs at 3.95 Å, none of Mn2–Mn2 at 3.95 Å and all at 7.97 Å) lies 87 meV per Mn higher. An order that turns over less often, as with two layers up and two down, or unevenly, as with one spin in four, lies closer to parallel spins, at +44 meV per Mn in the rougher runs, but isn't counted as the best other state. At least one more order whose period is longer than the shortest in its direction lies closer too, and isn't counted either. The list leaves out further states, from +88 up."]}}